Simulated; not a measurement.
{"formula": "EuCu2Sn2", "space_group": "C2/m", "property": "surface energy and work function", "of": {"face": "(1 0 0)", "terminations": ["Sn, with Cu at 1.07 Å beneath it as cut", "Eu, with Sn at 1.49 Å beneath it as cut"]}, "method": {"name": "r²SCAN on a slab", "program": "dft", "known_error": "In our r²SCAN tests on four faces of Fe and Ni, work functions were 0.25 to 1.0 eV too low, and Fe's mean surface energy matched measurement; other magnets' are untested."}, "notes": ["The slab was started in the crystal's magnetic order, and no other was tried at the face.", "The surface stress is rough: in our test on one face of a metal, it went from 0.8 to 1.9 N/m with the mesh and the thickness.", "The moments are sizes, for each element's outermost atoms, however deep those lie. Each is within a sphere whose radius is about 0.4 of its atom's shortest bond, so a change in that bond at the face changes the value by that alone.", "The cut breaks 19.5 Eu–Sn (3.41 to 3.66 Å), 14.7 Eu–Cu (3.15 to 3.35 Å) and 4.9 Sn–Sn (3.00 Å) bonds per nm², for the two new faces together.", "The slab's two sides differ, so its energy and stress are their means, and any pair of numbers is in the order of the terminations.", "The slab is bare and stoichiometric. A learned potential (PET-OMat) chose its cut and starting positions, from which r²SCAN relaxed it, with its middle held. A reconstruction may have been missed, and no other thickness was tried.", "The values leave out spin–orbit coupling.", "The remaining notes are on the crystal's structure and ground state.", "r²SCAN puts Eu's filled 4f levels too high, which narrows the gap of a compound of divalent Eu or closes it, and its volume can be 5% too small.", "r²SCAN can choose the wrong magnetic order in a metal."], "caution": "The crystal's structure or ground state is in some doubt; see the notes after the results.", "values": {"mean_surface_energy_J_per_m2": 0.91, "work_function_eV": [4.54, 2.43], "mean_tensile_surface_stress_averaged_over_directions_N_per_m": -0.1, "outer_atoms_move_out_from_slab_middle_A": [{"Sn": -0.18}, {"Eu": -0.3}], "moment_within_spheres_of_topmost_atoms_μB": [{"Eu": 6.77}, {"Eu": 6.84}], "their_moment_within_spheres_in_the_crystal_μB": [{"Eu": 6.8}, {"Eu": 6.8}]}, "structure": {"cell": {"a": 11.139, "b": 4.3, "c": 4.76, "beta": 109.25}, "sites": [["Eu", "2a", 0, 0, 0], ["Cu", "4i", 0.2567, 0, 0.8559], ["Sn", "4i", 0.3587, 0, 0.4302]], "relaxed_in": "r²SCAN", "starting_structure": "a calculated one from the Materials Project", "slab": {"atoms": 20, "thickness_A": 10.5, "surface_cell": {"a": 4.3, "b": 9.52, "gamma": 90.0}}}, "ground_state": {"method": "r²SCAN", "program": "dft", "energy_above_hull_meV_per_atom": 0, "magnetic_order": "antiferromagnetic"}, "notes_on_the_results": {"notes": ["Another cut of this face gives 0.95 J/m².", "The remaining notes are on the crystal's structure and ground state.", "Learned potentials relaxed some other structures of this formula and put them higher, and DFT didn't calculate them, so one may still be lower.", "Spin–orbit coupling takes the ground state's density of states at the Fermi level from 0.60 to 0.81 per eV per atom. So large a change may come from a sharp peak, and is then unreliable."]}, "run_times": {"this_property": ["The learned potential PET-OMat, first guess at the structure, which DFT may not use (10 atoms): 11 s on 4 vCPUs (AMD EPYC).", "The learned potential PET-OMat, screening and relaxations of candidate slabs, 3 runs (at most 96 atoms): from 41 s (1 face) to 4.2 min (13 faces) on 16 vCPUs (AMD EPYC), summing to 5.7 min.", "r²SCAN relaxation in a fixed cell, 4 runs (20 atoms, spin-polarised, cell with vacuum): from 64 s (36 k-points, 4 steps) to 2.7 min (81 k-points, 6 steps) on 16 vCPUs (AMD EPYC), summing to 7.8 min.", "r²SCAN single point, 7 runs (spin-polarised): from 48 s (10 atoms, 1,014 k-points) to 2.7 min (20 atoms, 78 k-points, cell with vacuum) on 16 vCPUs (AMD EPYC), summing to 12 min.", "Together these used 6.9 vCPU-hours.", "These runs were for 4 cuts of its faces together."]}}